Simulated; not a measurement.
{"formula": "Cs2Sc2ZrTe6", "space_group": "C2/m", "property": "electric field gradients and quadrupole couplings", "method": {"name": "r²SCAN+rVV10", "program": "dft", "known_error": "In our tests on 74 crystals, 83 quadrupole couplings of various elements lay typically 10% from the measured ones, and within 25% four times in five, though small ones can be far off."}, "notes": ["The gradients are for atoms at rest. Vzz is the tensor's principal value of largest size. A coupling is the size of eQVzz/h, for the isotope's tabulated quadrupole moment Q (Stone, IAEA, INDC(NDS)-0833, 2021). A site's number counts its element's sites in the structure's order.", "Spin–orbit coupling is left out, which can move the gradients at and beside Te. In our tests it moved some heavy elements' by next to nothing, and Bi's in Bi₂Se₃ by over half.", "The remaining notes are on the crystal's structure and ground state.", "Without spin–orbit coupling, a narrow gap in r²SCAN+rVV10 of a compound of Sb, Te, Hg or Tl can be too wide as well as too narrow.", "With spin–orbit coupling a gap in r²SCAN+rVV10 is usually too narrow, so it needn't be nearer the real one than the gap without."], "values": {"sites": {"Cs": {"Vzz_1e21_V_per_m2": -10.2, "asymmetry": 0.0, "isotope": "133Cs", "quadrupole_coupling_size_MHz": 0.843, "highest_NQR_line_MHz": 0.181}, "Sc": {"Vzz_1e21_V_per_m2": -0.72, "asymmetry": 0.05, "Vzz_axis": "at 50° to its shortest bond (to Te)", "isotope": "45Sc", "quadrupole_coupling_size_MHz": 3.84, "highest_NQR_line_MHz": 0.823}, "Zr": {"Vzz_1e21_V_per_m2": -1.38, "asymmetry": 0.17, "isotope": "91Zr", "quadrupole_coupling_size_MHz": 5.87, "highest_NQR_line_MHz": 1.75}, "Te1": {"Vzz_1e21_V_per_m2": -3.24, "asymmetry": 0.72}, "Te2": {"Vzz_1e21_V_per_m2": -2.32, "asymmetry": 0.34}}}, "structure": {"cell": {"a": 7.243, "b": 12.564, "c": 9.372, "beta": 105.09}, "sites": [["Cs", "4g", 0, 0.1664, 0], ["Sc", "4h", 0, 0.332, 0.5], ["Zr", "2c", 0, 0, 0.5], ["Te", "4i", 0.2735, 0, 0.3172], ["Te", "8j", 0.2297, 0.1641, 0.6839]], "relaxed_in": "r²SCAN+rVV10", "starting_structure": "a calculated one from the Alexandria database"}, "ground_state": {"method": "r²SCAN+rVV10", "program": "dft", "energy_above_hull_meV_per_atom": 0, "magnetic_order": "none"}, "run_times": {"this_property": ["r²SCAN+rVV10 single point with electric field gradients (11 atoms, 100 k-points): 11 s on 16 vCPUs (AMD EPYC)."]}}